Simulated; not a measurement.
{"material": "amorphous SiO₂/largely crystalline HfO₂ with an oxide layer of 75% Ho and 25% Gd", "family": "dipole layers between amorphous silica and largely crystalline hafnia", "design": {"dopant": "Ho", "codopant": "Gd", "share": 25}, "added_cations_1e14_per_cm2": {"Gd": 1.81, "Ho": 5.44}, "method": "Learned potentials made this structure. NEP89 quenched the two films, and PET-MAD relaxed them, and then, with every mass set to 25 u, melted the middle of the stack at 5000 K, held it at 3200 K for 4.5 ps, cooled it to 1400 K in 9 ps and then to 100 K, and relaxed it. r²SCAN in VASP at 420 eV (PAW, Γ point, dipole correction) then relaxed it for up to 12 steps, towards 0.12 eV/Å. Atoms tagged 0 stayed where the potentials put them, and those tagged 2 moved as one body. A threshold shift is the vacuum step of a blank, which is the same stack with a layer of HfO₂, less this stack's. The learned potential is poor for open 4f shells, so it melted Y in place of Gd, and only the DFT relaxation tells the two apart. There Gd is trivalent, with its 4f electrons held in the core, so their levels are left out of the gap. The learned potential is poor for open 4f shells, so it melted Y in place of Ho, and only the DFT relaxation tells the two apart. There Ho is trivalent, with its 4f electrons held in the core, so their levels are left out of the gap. Our DFT code has no PAW file of Eu, Gd or Yb with 4f in the core, so VASP calculated these cells. The undoped ones are our DFT code's.", "check_against_measurements": "This method missed its check: for six elements, differences between mean shifts were 0.32 V off, where 0.25 was allowed and predicting no change gives 0.44. That supports a large change's direction, and not its size. The other quantities are unchecked. Measured with Gd alone, in other stacks: about −0.35 V from a cap of unknown dose, though +0.11 V without the gate's silicon overlayer (Caraveo-Frescas et al., Applied Physics Letters, 2012). No measured shift was compared for Ho.", "limits": "There is no silicon channel, gate metal or fixed charge, and the layer was put at the interface by hand. The potentials have no explicit long-range electrostatics. PET-MAD's energies favour large dipoles more than r²SCAN's do, so it probably exaggerates differences between layers. The slab's free faces can set its gap. The melt's height is fixed by an assumed volume for each oxide, which the added thickness mostly repeats.", "note": "This is one small glass. Its step scatters from glass to glass by 0.6 to 1.2 V, depending on the layer, so only the mean of many is a prediction. A state's shares are of its weight inside VASP's PAW spheres, and another division would give other shares.", "caution": "Some of these results are doubtful; see the notes after them.", "zero_of_the_shifts": "The blank only adds HfO₂ to HfO₂, which should shift nothing, yet its vacuum step lies 0.26 ± 0.05 V from that of the stack with no layer, for an unknown cause. So the zero of these shifts is unsure by about that much, and those from the blank were mostly more negative than the measured ones. This layer's mean shift is negative from the blank and positive from the stack with no layer, so the calculation doesn't show which way it moves a threshold.", "threshold_shift_of_all_cells_V": {"mean": -0.245, "standard_error": 0.076, "cells": 127, "mean_from_the_stack_with_no_layer": 0.015}, "r2SCAN": {"vacuum_step_hafnia_less_silica_eV": -1.812, "slab_gap_eV": 4.339, "highest_filled_state_shares": {"O": 0.95, "Si": 0.0, "Hf": 0.02, "Gd": 0.0, "Ho": 0.02}, "lowest_empty_state_shares": {"O": 0.15, "Si": 0.0, "Hf": 0.85, "Gd": 0.0, "Ho": 0.0}, "threshold_shift_V": 0.152, "largest_force_left_eV_per_angstrom": 0.078, "dopants": {"Gd": {"effective_coordination_number": 5.29, "oxygen_bond_angstrom": 2.287, "share_of_its_oxygens_on_Si": 0.33, "share_of_its_oxygens_on_Hf": 0.75}, "Ho": {"effective_coordination_number": 4.77, "oxygen_bond_angstrom": 2.227, "share_of_its_oxygens_on_Si": 0.38, "share_of_its_oxygens_on_Hf": 0.58}}, "Si_O_Si_bridges": 42, "oxygens_on_one_Si": 13, "O_O_bonds": 0}, "structure_from_the_learned_potentials": {"cell_angstrom": [10.5, 10.5, 29.0], "elements": "O O O O O O Si O O O O Si O Si O O O O O O Si Si O O O Si O O Si Si O O Si O O O Si Si O O O Si O Si O Si O O O O O Si Si Si O O Si Si O Si O Si O Si O O O Si O O O Si O Hf Hf O O Hf O Hf Hf O O Hf O O Hf O O O O O Hf Hf Hf O O O O O O Hf O Hf O O O Hf O Hf O Hf Hf Hf O O Hf O O O O O O Hf O O O O O O O O Hf O O O Hf Hf O O Hf Hf O O O O O O O Gd Ho Ho O Ho O Gd O Ho Ho Ho O O O O", "tags": "01110010100100101010101110010100001011001011010001100111001001001101110112221122112222222111111122212222122211122111112121111222112112212122211111111111111111111111", "positions_angstrom": [[5.513, 0.102, 5.632], [1.585, 2.062, 15.346], [6.296, 7.705, 10.595], [8.432, 9.124, 11.305], [1.048, 9.253, 6.395], [4.401, 6.578, 8.52], [4.325, 3.349, 9.715], [0.268, 1.223, 5.59], [6.168, 2.9, 12.757], [9.171, 1.807, 7.577], [7.974, 6.078, 5.462], [6.783, 4.377, 12.823], [6.774, 4.021, 6.441], [9.333, 6.546, 8.204], [10.186, 0.196, 12.49], [2.059, 8.61, 8.709], [0.441, 9.153, 10.45], [5.366, 3.629, 8.522], [9.398, 6.59, 9.789], [2.837, 3.448, 9.082], [5.004, 7.781, 9.474], [8.251, 4.642, 6.241], [4.376, 4.387, 10.993], [4.79, 7.818, 14.412], [3.626, 3.472, 13.603], [6.03, 10.327, 8.646], [4.247, 4.987, 6.478], [6.383, 10.416, 10.243], [10.263, 1.562, 8.729], [2.119, 8.819, 10.334], [8.074, 7.434, 7.649], [4.642, 2.486, 6.223], [9.298, 1.867, 5.957], [9.106, 3.44, 5.519], [2.555, 10.301, 11.12], [2.879, 0.58, 6.131], [6.786, 9.163, 11.207], [1.505, 6.08, 11.845], [4.71, 0.629, 8.105], [7.489, 8.835, 5.536], [4.355, 1.857, 10.356], [4.408, 0.924, 6.515], [1.9, 7.571, 11.453], [3.21, 1.281, 11.349], [7.22, 0.104, 7.592], [8.532, 3.046, 14.769], [5.75, 8.758, 8.409], [9.016, 5.047, 7.63], [2.831, 7.26, 6.575], [2.002, 2.442, 11.355], [9.522, 0.735, 9.923], [1.318, 0.357, 6.511], [1.547, 7.996, 7.301], [1.581, 3.477, 10.106], [9.873, 2.674, 13.928], [1.404, 4.982, 10.652], [7.268, 7.373, 6.216], [4.265, 6.544, 6.898], [6.148, 9.261, 12.725], [5.257, 3.793, 6.91], [1.049, 0.831, 8.048], [6.34, 8.27, 14.118], [5.643, 7.14, 6.256], [7.098, 10.354, 5.98], [7.584, 4.96, 11.607], [3.866, 8.439, 10.389], [0.276, 7.023, 7.584], [9.821, 10.096, 11.043], [5.436, 5.31, 13.23], [0.256, 2.959, 9.389], [8.124, 0.929, 5.318], [4.102, 4.642, 12.572], [2.184, 10.448, 20.032], [0.422, 1.85, 23.251], [0.423, 7.105, 23.249], [5.676, 3.003, 23.672], [0.536, 10.199, 17.814], [0.343, 0.72, 19.521], [9.177, 8.254, 23.674], [9.174, 9.69, 22.145], [7.681, 0.29, 16.16], [9.264, 9.857, 19.963], [2.168, 8.252, 23.675], [7.422, 7.106, 23.254], [7.422, 0.601, 21.664], [3.922, 0.6, 21.662], [2.173, 4.439, 22.152], [5.673, 8.254, 23.682], [9.173, 5.812, 23.622], [7.364, 4.424, 18.092], [5.607, 4.559, 20.004], [2.173, 5.014, 19.804], [5.098, 2.169, 14.35], [9.768, 8.604, 18.102], [5.673, 3.188, 18.043], [8.853, 7.033, 19.167], [7.426, 3.327, 21.858], [3.923, 5.852, 21.667], [0.426, 5.843, 21.67], [6.357, 6.648, 16.602], [0.424, 3.318, 21.86], [3.922, 7.103, 23.254], [5.67, 0.563, 23.619], [2.172, 9.688, 22.144], [8.99, 1.876, 19.649], [0.423, 8.567, 21.851], [2.176, 5.81, 23.624], [5.674, 4.443, 22.148], [5.817, 7.089, 19.574], [4.07, 0.567, 19.493], [4.082, 9.914, 17.871], [5.672, 9.691, 22.15], [9.177, 4.441, 22.151], [7.35, 5.808, 19.607], [4.192, 4.593, 17.933], [9.143, 4.591, 20.038], [0.313, 0.754, 14.282], [5.733, 9.848, 19.984], [2.171, 3.0, 23.68], [9.408, 7.703, 16.438], [3.923, 3.326, 21.863], [2.328, 4.927, 15.815], [0.095, 4.877, 17.91], [4.079, 5.941, 19.436], [5.274, 3.355, 15.971], [9.172, 0.56, 23.618], [3.924, 8.574, 21.865], [0.422, 0.593, 21.666], [7.33, 1.749, 17.606], [7.679, 9.685, 17.914], [7.422, 5.853, 21.67], [0.584, 2.366, 18.384], [7.426, 0.584, 19.482], [9.173, 3.002, 23.677], [5.671, 5.812, 23.622], [3.506, 1.99, 18.081], [7.423, 1.857, 23.247], [0.279, 5.988, 19.545], [7.422, 8.574, 21.863], [2.172, 0.558, 23.616], [3.922, 1.853, 23.248], [9.232, 3.362, 18.263], [0.861, 7.672, 18.867], [5.73, 1.852, 19.562], [7.8, 4.407, 14.156], [0.201, 5.889, 12.78], [2.772, 5.58, 12.793], [3.927, 1.078, 12.772], [9.037, 3.641, 16.184], [5.647, 8.416, 17.852], [4.388, 5.821, 15.983], [2.611, 0.374, 16.573], [3.857, 7.064, 17.787], [8.22, 6.11, 15.823], [7.537, 7.22, 13.832], [1.449, 3.963, 14.211], [6.712, 9.293, 15.333], [8.787, 6.663, 11.754], [2.1, 3.778, 17.682], [3.628, 9.551, 13.499], [9.502, 0.224, 15.59], [1.824, 9.939, 14.611], [4.423, 0.474, 15.166], [7.369, 1.87, 14.839]]}, "structure_after_r2SCAN": {"cell_angstrom": [10.5, 10.5, 29.0], "elements": "O O O O O O Si O O O O Si O Si O O O O O O Si Si O O O Si O O Si Si O O Si O O O Si Si O O O Si O Si O Si O O O O O Si Si Si O O Si Si O Si O Si O Si O O O Si O O O Si O Hf Hf O O Hf O Hf Hf O O Hf O O Hf O O O O O Hf Hf Hf O O O O O O Hf O Hf O O O Hf O Hf O Hf Hf Hf O O Hf O O O O O O Hf O O O O O O O O Hf O O O Hf Hf O O Hf Hf O O O O O O O Gd Ho Ho O Ho O Gd O Ho Ho Ho O O O O", "tags": "01110010100100101010101110010100001011001011010001100111001001001101110112221122112222222111111122212222122211122111112121111222112112212122211111111111111111111111", "positions_angstrom": [[5.513, 0.102, 5.632], [1.676, 1.914, 15.188], [6.28, 7.663, 10.573], [8.434, 9.047, 11.247], [1.048, 9.253, 6.395], [4.401, 6.578, 8.52], [4.328, 3.342, 9.697], [0.268, 1.223, 5.59], [6.207, 2.813, 12.559], [9.171, 1.807, 7.577], [7.974, 6.078, 5.462], [6.83, 4.287, 12.66], [6.774, 4.021, 6.441], [9.333, 6.546, 8.204], [10.229, 0.034, 12.422], [2.059, 8.61, 8.709], [0.412, 8.98, 10.423], [5.366, 3.629, 8.522], [9.413, 6.571, 9.782], [2.837, 3.448, 9.082], [5.0, 7.778, 9.47], [8.251, 4.642, 6.241], [4.418, 4.404, 10.94], [4.815, 7.684, 14.296], [3.701, 3.358, 13.478], [6.03, 10.327, 8.646], [4.247, 4.987, 6.478], [6.392, 10.397, 10.243], [10.263, 1.562, 8.729], [2.108, 8.799, 10.322], [8.074, 7.434, 7.649], [4.642, 2.486, 6.223], [9.298, 1.867, 5.957], [9.106, 3.44, 5.519], [2.455, 10.335, 10.969], [2.879, 0.58, 6.131], [6.799, 9.114, 11.166], [1.552, 6.088, 11.854], [4.71, 0.629, 8.105], [7.489, 8.835, 5.536], [4.344, 1.852, 10.328], [4.408, 0.924, 6.515], [1.988, 7.589, 11.527], [3.178, 1.255, 11.276], [7.22, 0.104, 7.592], [8.633, 2.872, 14.514], [5.75, 8.758, 8.409], [9.016, 5.047, 7.63], [2.831, 7.26, 6.575], [2.007, 2.459, 11.357], [9.561, 0.663, 9.892], [1.318, 0.357, 6.511], [1.547, 7.996, 7.301], [1.579, 3.494, 10.099], [9.973, 2.487, 13.689], [1.441, 5.006, 10.639], [7.268, 7.373, 6.216], [4.265, 6.544, 6.898], [6.18, 9.189, 12.692], [5.257, 3.793, 6.91], [1.049, 0.831, 8.048], [6.367, 8.128, 14.024], [5.643, 7.14, 6.256], [7.098, 10.354, 5.98], [7.577, 4.954, 11.456], [3.876, 8.466, 10.397], [0.276, 7.023, 7.584], [9.825, 9.984, 10.974], [5.503, 5.199, 13.2], [0.243, 2.956, 9.412], [8.124, 0.929, 5.318], [4.15, 4.588, 12.519], [2.335, 10.284, 19.746], [0.58, 1.705, 22.946], [0.58, 6.96, 22.945], [5.833, 2.858, 23.368], [0.682, 10.03, 17.537], [0.491, 0.544, 19.234], [9.334, 8.11, 23.369], [9.331, 9.545, 21.841], [7.754, 0.163, 15.924], [9.427, 9.699, 19.685], [2.325, 8.108, 23.371], [7.58, 6.961, 22.95], [7.58, 0.456, 21.36], [4.079, 0.456, 21.358], [2.33, 4.294, 21.848], [5.83, 8.109, 23.377], [9.33, 5.667, 23.318], [7.529, 4.274, 17.801], [5.78, 4.401, 19.722], [2.322, 4.859, 19.525], [5.175, 2.011, 14.133], [9.902, 8.443, 17.801], [5.833, 3.052, 17.791], [8.997, 6.879, 18.879], [7.584, 3.182, 21.553], [4.08, 5.707, 21.363], [0.583, 5.699, 21.365], [6.455, 6.431, 16.355], [0.582, 3.173, 21.556], [4.08, 6.958, 22.949], [5.827, 0.418, 23.315], [2.329, 9.543, 21.84], [9.14, 1.71, 19.356], [0.58, 8.423, 21.546], [2.333, 5.666, 23.319], [5.832, 4.298, 21.844], [5.973, 6.913, 19.282], [4.221, 0.422, 19.218], [4.205, 9.773, 17.62], [5.83, 9.546, 21.845], [9.334, 4.296, 21.847], [7.504, 5.65, 19.316], [4.353, 4.446, 17.674], [9.288, 4.435, 19.751], [0.414, 0.602, 14.157], [5.89, 9.706, 19.702], [2.328, 2.855, 23.376], [9.505, 7.508, 16.17], [4.08, 3.181, 21.559], [2.437, 4.772, 15.666], [0.246, 4.693, 17.645], [4.24, 5.79, 19.159], [5.4, 3.147, 15.753], [9.329, 0.415, 23.313], [4.081, 8.429, 21.56], [0.58, 0.449, 21.361], [7.457, 1.605, 17.344], [7.865, 9.563, 17.667], [7.579, 5.708, 21.365], [0.736, 2.196, 18.129], [7.574, 0.442, 19.208], [9.33, 2.857, 23.373], [5.828, 5.667, 23.318], [3.638, 1.842, 17.854], [7.58, 1.712, 22.942], [0.416, 5.832, 19.247], [7.579, 8.43, 21.558], [2.329, 0.413, 23.312], [4.079, 1.708, 22.944], [9.396, 3.195, 17.993], [0.988, 7.499, 18.548], [5.882, 1.699, 19.281], [7.916, 4.254, 13.936], [0.228, 5.872, 12.755], [2.826, 5.526, 12.768], [3.918, 0.945, 12.664], [9.174, 3.447, 15.928], [5.794, 8.284, 17.551], [4.456, 5.686, 15.763], [2.736, 0.23, 16.362], [3.972, 6.914, 17.541], [8.308, 5.916, 15.614], [7.568, 7.094, 13.699], [1.491, 3.823, 14.06], [6.757, 9.095, 15.272], [8.83, 6.593, 11.726], [2.26, 3.61, 17.48], [3.679, 9.394, 13.337], [9.58, 0.069, 15.426], [1.925, 9.8, 14.457], [4.543, 0.308, 14.968], [7.467, 1.699, 14.567]]}, "notes_on_the_results": {"known_limit": "Where our DFT code holds a lanthanide's 4f shell in the core, it uses pslibrary's PAW files with an added f projector. That projector was set by agreement with VASP, so a repeat in VASP isn't wholly independent. "}, "run_times": ["melt and quench of 2 cells with the learned potential PET-MAD, 64 runs (164 atoms): 2,476 to 5,236 s each on 4 vCPUs (AMD EPYC, Intel Xeon).", "r²SCAN relaxation in VASP, 128 runs (164 atoms): 1,748 to 6,874 s each on 16 vCPUs (AMD EPYC, Intel Xeon).", "HSE06 single point in VASP, 4 runs (164 atoms): 1,313 to 2,103 s each on 16 vCPUs (AMD EPYC, Intel Xeon)."]}